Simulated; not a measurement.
{"formula": "Ba2NiIr3Sn4", "space_group": "P-4m2", "property": "optical response and colour of a metal", "method": {"name": "r²SCAN", "program": "dft", "known_error": "In our tests on 21 metals, its reflectance near 633 nm missed the measured one by 4 percentage points in the median, but by 19 to 28 in copper, TiN and AuAl₂, and in an earlier test by 38 in VN."}, "notes": ["The spectrum is that of independent particles, without local fields or spin–orbit coupling. The free electrons' damping isn't calculated, but taken as 0.1 eV. The transitions between bands are smeared by 0.1 eV, and their lifetimes, which would smooth peaks and dips, are left out.", "A reflectance is a flat surface's at normal incidence, and the colour is that of its mirror reflection in daylight. They and ε are means over polarisations. The film is free-standing and has that mean ε, and the sunlight is AM1.5G. The sphere is far smaller than the wavelength, and a value for a range is a mean over photon energy.", "The lowest plasmon is taken as the first energy at which ε₁ rises through zero with an ε₂ under 2, or under 5 if that zero is sharp. The strongest peak of energy loss can lie far higher. Over 8 eV ε₁ often grazes zero, so the plasmon can be many eV wide, and another zero could have counted. Its energy hasn't been tested against measurement."], "values": {"unscreened_plasma_energy_of_free_electrons_eV": 3.48, "least_unscreened_plasma_energy_over_polarisations_eV": 1.73, "polarisation_of_plasmon_and_onset": "across c", "lowest_plasmon_eV": 11.79, "interband_onset_eV": null, "reflectance_percent": {"450 nm": 45, "550 nm": 57, "633 nm": 56, "650 nm": 56}, "permittivity_at_633_nm": {"ε1": -4.2, "ε2": 16}, "interband_ε2": {"0.5 eV": 62, "0.75 eV": 50, "1 eV": 31, "1.25 eV": 25, "1.5 eV": 19, "2 eV": 16, "3 eV": 7.0, "5 eV": 7.7}, "plasmonic_quality_−ε1/ε2_at_633_nm": 0.26, "colour_CIELAB": {"L*": 80, "a*": -3, "b*": 10, "C*": 11}, "sunlight_absorbed_by_an_opaque_piece_percent": 41, "daylight_through_a_10_nm_film_percent": 33, "width_of_hyperbolic_range_eV": 0.0, "absorption_of_a_small_sphere_in_water_um2_per_um3": {"400 to 700 nm": 26, "700 to 1350 nm": 6.5}, "mean_interband_ε2_from_800_to_2500_nm": 35}, "structure": {"cell": {"a": 4.664, "c": 10.668}, "sites": [["Ba", "2g", 0, 0.5, 0.2428], ["Ni", "1a", 0, 0, 0], ["Ir", "1b", 0.5, 0.5, 0], ["Ir", "2g", 0, 0.5, 0.6282], ["Sn", "1c", 0.5, 0.5, 0.5], ["Sn", "1d", 0, 0, 0.5], ["Sn", "2g", 0, 0.5, 0.8827]], "relaxed_in": "r²SCAN", "starting_structure": "a calculated one from the Alexandria database"}, "ground_state": {"method": "r²SCAN", "program": "dft", "energy_above_hull_meV_per_atom": 55, "magnetic_order": "none"}, "notes_on_the_results": {"notes": ["The free electrons' plasma energy is 3.48 eV (4.1 across c and 1.7 along c). The plasmon is given for light polarised across c, where the crystal conducts best. That polarisation's ε₁ first rises through zero at 3.53 eV, but with an ε₂ of 5.7 that is too damped to count as a plasmon. The lowest zero that is sharp, or has little loss, is the plasmon at 11.79 eV.", "Up to 8 eV, the mean ε₂ of the transitions between bands has a local peak of 7.9 at 4.9 eV. For light polarised across c, the ε₂ of the transitions between bands is already over 1 at 0.3 eV, the lowest energy that is looked at, so no onset is given. A clear window, in which it stays under 1 just above the plasmon, is looked for only where the plasmon lies under 5 eV.", "At 633 nm, depending on the polarisation, it reflects 55% across c and 59% along c, a contrast of 4 points.", "Between 0.5 and 5 eV, a small sphere of it in water absorbs with its most prominent peak at 3.40 eV, where its cross-section for each volume is 47 μm² per μm³ and ε is −0.65 + 5.9i for the polarisation that absorbs most. The sphere's plasmon needs ε₁ near −3.5 and a small ε₂.", "From 0.3 eV, the lowest energy that is looked at, to 0.83 eV, ε₁ is negative for one polarisation and positive for another, and that is the widest of several such stretches. But to count as hyperbolic it has to be larger in size than ε₂ in both, and no such range is 0.05 eV wide. Within that stretch it comes nearest at 0.60 eV, where ε is −53 + 54i across c and 29 + 63i along c."]}, "run_times": {"this_property": ["r²SCAN single point with independent-particle optics (10 atoms, 256 k-points, 128-point k-mesh for the optics, 172 bands, k·p interpolation between the k-points): 2.1 min on 4 vCPUs (AMD EPYC)."]}}